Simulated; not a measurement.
{"formula": "BaAu2SnS4", "space_group": "I222", "property": "lattice thermal conductivity", "of": {"temperature_K": 600}, "method": {"name": "the phonons' Boltzmann equation with three-phonon, four-phonon and isotope scattering, and wave-like tunnelling between branches, on forces from r²SCAN+rVV10", "program": "The DFT code, phono3py 4.13 and FourPhonon 1.3, with our own scripts for the force constants", "known_error": "In our test of r²SCAN near 300 K on 7 crystals with such strongly damped phonons, it was typically a factor of 1.4 from the measured value, and mostly too low."}, "notes": ["The crystal is taken as perfectly ordered, and any mixing of its elements on one kind of site, as in a solid solution, would usually lower the conductivity, and greatly if their masses differ widely.", "The conductivity is a mean over directions, for the perfect lattice as it is at 0 K, whether or not that survives to this temperature.", "The force constants were fitted to the forces in 178 randomly displaced supercells, with Born charges found by perturbation theory with r²SCAN.", "The strongest bonds set the cubic forces' share, which says little of a loosely held atom.", "The carriers' medians are weighted by the heat that each mode carries, and that of the free path needn't be the product of the other two. These medians follow whichever modes still carry the heat, so more scattering can raise them.", "The carriers' speed along a direction is only its part that way, and the figures that name no direction are of the mean.", "Branches are counted from the lowest at each wavevector.", "The phonons' mesh has 1,134 wavevectors, and a listed mode's share of the heat is that of all its equivalent wavevectors together. The modes nearest Γ also stand for the longer waves that the mesh misses, so their shares, and those of the lowest frequencies, depend on the mesh. The four-phonon rates are sampled at random, so the lifetime and share of a mode that is scattered mostly that way can be far off.", "Tunnelling between branches is in the conductivity, and is left out of the shares of the heat and of the medians.", "Wavevectors q are in the reciprocal axes of the conventional cell.", "The values leave out spin–orbit coupling."], "caution": "Some of these results are doubtful; see the notes after them.", "values": {"conductivity_W_per_m_K": 0.62, "conductivity_by_axis_W_per_m_K": {"a": 0.86, "b": 0.36, "c": 0.63}, "isotopically_pure_conductivity_W_per_m_K": 0.62, "conductivity_in_100_nm_grains_W_per_m_K": 0.54, "conductivity_by_axis_within_one_100_nm_grain_W_per_m_K": {"a": 0.77, "b": 0.32, "c": 0.52}, "frequency_below_which_heat_is_carried_in_100_nm_grains_cm-1": {"50%": 30, "90%": 79}, "percent_of_heat_by_the_lowest_three_branches_in_100_nm_grains": 72, "lattice_thermal_diffusivity_mm2_per_s": 0.39, "isochoric_heat_capacity_MJ_per_m3_K": 1.56, "heat_carriers": {"median_free_path_nm": 7.0, "median_speed_km_per_s": 1.3, "median_lifetime_ps": 5.1, "percent_of_heat_capacity_that_carries_half_the_heat": 1.4}, "heat_carriers_along_the_best_direction": {"median_speed_km_per_s": 1.1, "median_lifetime_ps": 4.7, "percent_of_heat_capacity_that_carries_half_the_heat": 1.1}, "heat_carriers_along_the_worst_direction": {"median_speed_km_per_s": 0.96, "median_lifetime_ps": 5.3, "percent_of_heat_capacity_that_carries_half_the_heat": 0.46}, "frequency_below_which_heat_is_carried_cm-1": {"50%": 27, "90%": 73}, "percent_of_heat_by_frequency_cm-1": {"0 to 10": 11, "10 to 20": 23, "20 to 30": 23, "30 to 40": 15, "40 to 50": 7, "50 to 60": 5, "60 to 70": 4, "70 to 80": 3, "80 to 90": 1, "90 to 100": 3, "over 100": 5}, "percent_of_heat_by_branch": {"1": 24, "2": 27, "3": 25, "4": 3, "5": 2, "6": 1, "7 to 24": 18}, "modes_that_carry_the_most_heat": [{"branch": 3, "at": "q = (0, 0, 1/7)", "equivalent_wavevectors": 2, "frequency_cm-1": 16, "speed_km_per_s": 2.6, "lifetime_ps": 40, "percent_of_heat": 3.9}, {"branch": 2, "at": "q = (0, 0, 1/7)", "equivalent_wavevectors": 2, "frequency_cm-1": 8, "speed_km_per_s": 1.4, "lifetime_ps": 88, "percent_of_heat": 2.5}, {"branch": 3, "at": "q = (1/9, 0, 0)", "equivalent_wavevectors": 2, "frequency_cm-1": 19, "speed_km_per_s": 3.3, "lifetime_ps": 16, "percent_of_heat": 2.4}, {"branch": 2, "at": "q = (1/9, 1/9, 1/7)", "equivalent_wavevectors": 8, "frequency_cm-1": 15, "speed_km_per_s": 1.6, "lifetime_ps": 20, "percent_of_heat": 2.0}, {"branch": 1, "at": "q = (1/9, 0, 0)", "equivalent_wavevectors": 2, "frequency_cm-1": 8, "speed_km_per_s": 1.4, "lifetime_ps": 71, "percent_of_heat": 2.0}, {"branch": 3, "at": "q = (1/9, 0, 1/7)", "equivalent_wavevectors": 4, "frequency_cm-1": 24, "speed_km_per_s": 2.9, "lifetime_ps": 9.6, "percent_of_heat": 1.9}, {"branch": 3, "at": "q = (1/9, 1/9, 1/7)", "equivalent_wavevectors": 8, "frequency_cm-1": 27, "speed_km_per_s": 2.8, "lifetime_ps": 5.9, "percent_of_heat": 1.8}, {"branch": 2, "at": "q = (1/9, 0, 1/7)", "equivalent_wavevectors": 4, "frequency_cm-1": 14, "speed_km_per_s": 1.6, "lifetime_ps": 28, "percent_of_heat": 1.8}], "heat_capacity_weighted_anharmonic_linewidth_percent_of_frequency": 7.4, "that_linewidth_without_four_phonon_scattering_percent": 4.5, "cubic_forces_at_classical_thermal_displacements_percent_of_harmonic": 30, "four_phonon_percent_of_heat_carrying_phonons_scattering": 23, "tunnelling_percent_of_conductivity": 20}, "structure": {"cell": {"a": 6.533, "b": 7.811, "c": 8.136}, "sites": [["Ba", "2a", 0, 0, 0], ["Au", "4j", 0, 0.5, 0.1806], ["Sn", "2c", 0, 0, 0.5], ["S", "8k", 0.2125, 0.1758, 0.323]], "relaxed_in": "r²SCAN+rVV10", "starting_structure": "a calculated one, made by putting other elements into a structure from the Materials Project or the Crystallography Open Database and relaxing it with the learned potential PET-OMat"}, "ground_state": {"method": "r²SCAN+rVV10", "program": "dft", "energy_above_hull_meV_per_atom": 24, "magnetic_order": "none"}, "notes_on_the_results": {"notes": ["The conductivity would be 28% higher without four-phonon scattering, and unchanged in the relaxation-time approximation.", "Our own correction for the longest sound waves, which phono3py's mesh samples poorly, gives 10% of the conductivity.", "The grains' walls are taken to scatter every phonon. The conductivity in grains includes 0.12 W/(m K) of tunnelling, which was calculated again with the walls' scattering added to the modes' widths. The values by axis within one grain include tunnelling.", "Tunnelling isn't calculated again for the mean values without four-phonon scattering and with one isotope of each element, but is held at 0.12 W/(m K).", "By the fitted force constants, the lowest optical mode at Γ is 40 cm⁻¹, with 65% of its kinetic energy on Ba, 19% on Au and 12% on S; and the lowest mode of the waves that double the cell, at q = (1/2, 1/2, 0), is 20 cm⁻¹, with 40% of its kinetic energy on Au, 25% on S, 20% on Sn and 14% on Ba. Under 40 cm⁻¹ the fit can be off by tens of cm⁻¹, and can hide a weak instability. A mode can be low because its atoms are heavy, so these shares needn't show which atom is held most loosely.", "At 600 K its phonons are strongly damped. Heat then also shifts their frequencies, which is left out, and can change the value by a third or more.", "A separate calculation of its harmonic spectrum, by frozen waves, found no imaginary mode at its own wavevectors.", "The remaining notes are on the crystal's structure and ground state.", "The crystal lies 24 meV per atom above another structure of this formula, one from OQMD in space group C222_1.", "At its size, the gap in r²SCAN+rVV10 is typically 20 to 40% too narrow, by our tests, and can be under half the real one."]}, "run_times": {"this_property": ["Drawing of randomly displaced supercells: 1 s on 4 vCPUs (AMD EPYC).", "r²SCAN+rVV10 single point, 142 runs: from 5 s (32 atoms, 2×2×2 k-mesh) to 39 s (40 atoms, 16 k-points) on 16 vCPUs, summing to 34 min.", "r²SCAN+rVV10 single point, 40 runs (24 atoms): from 25 s (9 k-points) to 36 s (12 k-points) on 4 vCPUs (Intel Xeon), summing to 21 min.", "r²SCAN DFPT permittivity and Born charges with their ground state (8 atoms, 108 k-points, further k-points of its own for the field's response): 32 s on 16 vCPUs (Intel Xeon).", "phono3py and FourPhonon, phonon Boltzmann transport with three-phonon scattering and randomly sampled four-phonon processes, after a fit of force constants to given forces (8 atoms, 1,134 three-phonon q-points): 2.9 min on 16 vCPUs (AMD EPYC).", "Together these used 11 vCPU-hours."]}}